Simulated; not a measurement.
{"formula": "Zr3Pd2PtIn3", "space_group": "P-62m", "property": "electric field gradients and quadrupole couplings", "method": {"name": "r²SCAN", "program": "our DFT code", "known_error": "These runs use's own PAW data, which differ from the ground state's."}, "notes": ["The gradients are for atoms at rest. Vzz is the tensor's principal value of largest size. A coupling is the size of eQVzz/h, for the isotope's tabulated quadrupole moment Q (Stone, IAEA, INDC(NDS)-0833, 2021).", "Spin–orbit coupling is left out, which can move the gradients at and beside Pt and In. In our tests it moved some heavy elements' by next to nothing, and Bi's in Bi₂Se₃ by over half.", "We haven't compared a gradient at Pt with measurement, so the known error doesn't cover it."], "caution": "Some of these results are doubtful; see the notes after them.", "structure": {"cell": {"a": 7.465, "c": 3.648}, "sites": [["Zr", "3f", 0.3937, 0, 0], ["Pd", "2d", "1/3", "2/3", 0.5], ["Pt", "1a", 0, 0, 0], ["In", "3g", 0.7288, 0, 0.5]], "relaxed_in": "r²SCAN", "starting_structure": "a calculated one from the Open Quantum Materials Database"}, "values": {"sites": {"Zr": {"Vzz_1e21_V_per_m2": 1.59, "asymmetry": 0.49, "isotope": "91Zr", "quadrupole_coupling_size_MHz": 6.78, "highest_NQR_line_MHz": 1.95}, "Pd": {"Vzz_1e21_V_per_m2": 8.77, "asymmetry": 0.0, "isotope": "105Pd", "quadrupole_coupling_size_MHz": 140, "highest_NQR_line_MHz": 42.0}, "Pt": {"Vzz_1e21_V_per_m2": 17.6, "asymmetry": 0.0, "Vzz_axis": "along c"}, "In": {"Vzz_1e21_V_per_m2": 6.68, "asymmetry": 0.76, "isotope": "115In", "quadrupole_coupling_size_MHz": 125, "highest_NQR_line_MHz": 19.8}}}, "ground_state": {"method": "r²SCAN", "program": "our DFT code", "energy_above_hull_meV_per_atom": 40, "magnetic_order": "none"}, "notes_on_the_results": {"notes": ["By Löwdin's projections in our DFT code, Pt's d orbitals hold 8.98 electrons, and dxy + dx²−y² − (dxz + dyz)/2 − dz² is −0.08, with z along the axis of Vzz. These counts move charge from anions to cations, so they compare only between sites with like neighbours, and to about 0.03 electron. A positive imbalance makes Vzz more positive, but uneven p orbitals, which aren't counted, often outweigh it.", "The gradient at Pd and Pt is what is left of large parts that cancel. In our repeats of gradients over 0.3 × 10²¹ V/m² that passed our other checks, our DFT code's and VASP's sizes differed by over a quarter at 3 of 36 sites of Pd.", "At Zr, Pd and In, a coarser mesh of k-points may change the gradient by up to a quarter, or by 0.04 × 10²¹ V/m² where it is small."]}, "run_times": {"this_property": ["Our DFT code, r²SCAN single point with electric field gradients (9 atoms, 2,662 k-points): 57 s on 4 vCPUs (Intel Xeon).", "Our DFT code, r²SCAN single point with electric field gradients on a coarser k-mesh as a check (9 atoms, 1,377 k-points): 1.9 min on 4 vCPUs (Intel Xeon).", "Our DFT code, r²SCAN single point (9 atoms, 686 k-points): 39 s on 4 vCPUs (AMD EPYC).", "Together these used 14 vCPU-minutes."]}}